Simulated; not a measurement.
{"formula": "Hf5Te4", "space_group": "I4/m", "property": "dilute substitutional solute", "of": {"solute": "Si"}, "method": {"name": "r²SCAN supercell, relaxed in a fixed cell and corrected for its strain", "program": "dft", "known_error": "In pure non-magnetic metals, plain r²SCAN missed 22 measured heats of solution by 0.13 eV on average and up to 0.5, 32 changes of volume by 0.6 Å³ and up to 3.8, with transition metals' the worst, and 18 bindings with a vacancy by 0.07 eV and up to 0.2, and all three heats at saturation were 0.3 to 0.7 eV too high; no compound was checked."}, "notes": ["One atom of Si took the place of one of Te or Hf in a supercell of 54 atoms that repeats every 10.7 Å, and the atoms were relaxed in the fixed cell. Each of three unlike sites was calculated.", "An element's sites are numbered in the order in which the structure lists them.", "The values leave out spin–orbit coupling."], "values": {"replaces": "Te", "heat_of_solution_from_its_element_eV": -0.38, "chemical_potential_of_the_replaced_atom_for_that_heat_from_its_element_eV": -1.36, "heat_of_solution_at_saturation_eV": 1.48, "change_of_volume_Å3_per_solute_atom": -3.5}, "structure": {"cell": {"a": 10.708, "c": 3.802}, "sites": [["Hf", "2a", 0, 0, 0], ["Hf", "8h", 0.3106, 0.3691, 0], ["Te", "8h", 0.0524, 0.2836, 0]], "relaxed_in": "r²SCAN", "starting_structure": "a calculated one from the Materials Project"}, "ground_state": {"method": "r²SCAN", "program": "dft", "energy_above_hull_meV_per_atom": 27, "magnetic_order": "none"}, "notes_on_the_results": {"notes": ["Its heat of solution on Te is −0.38 eV, counted from Si (space group Fd-3m), so dissolving it gives off heat. By these energies the host lies above a mixture of other phases, and so can't grow in equilibrium. The conditions that those would set stand in for its growth, with a chemical potential, counted from the element at 0 K, of −1.36 eV for Te. The heat would be 0.53 eV on Hf1 and 2.07 eV on Hf2. At saturation the heat on Te is 1.48 eV, with chemical potentials, counted from the elements at 0 K, of −1.86 eV for Si and −1.36 eV for Te, in equilibrium with solid Hf₃Te₂ from the Materials Project, solid HfTe₂ from the Materials Project and solid Hf₂Si from the Materials Project. The higher the heat at saturation, the less dissolves. The host lies 27 meV per atom above its competing phases of other formulas, and is taken as level with them for the chemical potentials, which is a convention: setting them by the host and some of those phases could move a heat by many times that much.", "With the Si on Te, relaxing moves the nearest atoms: 6 Hf by between 0.16 Å inwards and 0.04 Å outwards. The Si ends 0.33 Å off the site, and as nearest neighbours has 6 Hf at 2.66 to 2.83 Å. By the cell's stress and the host's bulk modulus, each atom of Si would shrink the crystal by 3.5 Å³, or 14% of a mean atom's volume. This state has no moments, and no run started with one on the solute.", "On Hf1 the Si would change the volume by −3.9 Å³, and has 8 Hf at 2.88 Å and 4 Te at 3.43 Å. On Hf2 it would change the volume by +0.0 Å³, ends 0.60 Å off the site, and has 2 Te at 2.71 Å and 5 Hf at 2.89 to 3.13 Å.", "No site between the atoms was calculated. Each cell was relaxed again after the Si had been pushed 0.3 Å off its place, so that no symmetry could hold it. That gained no more than 0.02 eV. A lower form may still have been missed. Zero-point motion and the entropy of vibrations are left out."]}, "run_times": {"this_property": ["Choice of a supercell: 3 s on 16 vCPUs (AMD EPYC).", "r²SCAN single point (9 atoms, 648 k-points): 7 s on 16 vCPUs (AMD EPYC).", "r²SCAN single point, 5 runs: from 13 s (9 atoms, 648 k-points) to 4.6 min (54 atoms, 108 k-points) on 16 vCPUs (AMD EPYC), summing to 11 min.", "r²SCAN relaxation in a fixed cell, 9 runs (54 atoms, 3×3×3 k-mesh): from 44 s (7 steps) to 4.7 min (8 steps) on 16 vCPUs (AMD EPYC), summing to 24 min.", "Together these used 9.2 vCPU-hours.", "Its runs, timed or not, include those on the perfect crystal, but not any shared ones behind its elements' energies and its competing phases."]}}